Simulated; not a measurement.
{"formula": "LaAlO3", "space_group": "P-1", "property": "electric field gradients and quadrupole couplings", "method": {"name": "r²SCAN", "program": "dft", "known_error": "In our tests on 74 crystals, 83 quadrupole couplings of various elements lay typically 10% from the measured ones, and within 25% four times in five, though small ones can be far off."}, "notes": ["The gradients are for atoms at rest. Vzz is the tensor's principal value of largest size. A coupling is the size of eQVzz/h, for the isotope's tabulated quadrupole moment Q (Stone, IAEA, INDC(NDS)-0833, 2021). A site's number counts its element's sites in the structure's order.", "The remaining notes are on the crystal's structure and ground state.", "The gap in r²SCAN is typically 20 to 30% too narrow, by our tests."], "caution": "Some of these results are doubtful; see the notes after them.", "values": {"sites": {"La1": {"Vzz_1e21_V_per_m2": 11.5, "asymmetry": 0.54, "isotope": "139La", "quadrupole_coupling_size_MHz": 57.5, "highest_NQR_line_MHz": 11.9}, "La2": {"Vzz_1e21_V_per_m2": -15.3, "asymmetry": 0.39, "isotope": "139La", "quadrupole_coupling_size_MHz": 76.4, "highest_NQR_line_MHz": 16.1}, "La3": {"Vzz_1e21_V_per_m2": -18.3, "asymmetry": 0.2, "isotope": "139La", "quadrupole_coupling_size_MHz": 91.4, "highest_NQR_line_MHz": 19.5}, "Al1": {"Vzz_1e21_V_per_m2": -1.71, "asymmetry": 0.73, "Vzz_axis": "at 15° to its shortest bond (to O)", "isotope": "27Al", "quadrupole_coupling_size_MHz": 6.06, "highest_NQR_line_MHz": 1.68}, "Al2": {"Vzz_1e21_V_per_m2": 1.33, "asymmetry": 0.91, "Vzz_axis": "at 80° to its shortest bond (to O)", "isotope": "27Al", "quadrupole_coupling_size_MHz": 4.72, "highest_NQR_line_MHz": 1.27}, "Al3": {"Vzz_1e21_V_per_m2": -2.14, "asymmetry": 0.13, "Vzz_axis": "at 16° to its shortest bond (to O)", "isotope": "27Al", "quadrupole_coupling_size_MHz": 7.6, "highest_NQR_line_MHz": 2.27}, "O1": {"Vzz_1e21_V_per_m2": 1.9, "asymmetry": 0.36, "isotope": "17O", "quadrupole_coupling_size_MHz": 1.18, "highest_NQR_line_MHz": 0.345}, "O2": {"Vzz_1e21_V_per_m2": 1.51, "asymmetry": 0.36, "isotope": "17O", "quadrupole_coupling_size_MHz": 0.935, "highest_NQR_line_MHz": 0.274}, "O3": {"Vzz_1e21_V_per_m2": -1.32, "asymmetry": 0.87, "isotope": "17O", "quadrupole_coupling_size_MHz": 0.816, "highest_NQR_line_MHz": 0.22}, "O4": {"Vzz_1e21_V_per_m2": -1.93, "asymmetry": 0.43, "isotope": "17O", "quadrupole_coupling_size_MHz": 1.19, "highest_NQR_line_MHz": 0.346}, "O5": {"Vzz_1e21_V_per_m2": 2.81, "asymmetry": 0.84, "isotope": "17O", "quadrupole_coupling_size_MHz": 1.74, "highest_NQR_line_MHz": 0.472}, "O6": {"Vzz_1e21_V_per_m2": 2.17, "asymmetry": 0.23, "isotope": "17O", "quadrupole_coupling_size_MHz": 1.34, "highest_NQR_line_MHz": 0.399}, "O7": {"Vzz_1e21_V_per_m2": 1.54, "asymmetry": 0.98, "isotope": "17O", "quadrupole_coupling_size_MHz": 0.951, "highest_NQR_line_MHz": 0.252}, "O8": {"Vzz_1e21_V_per_m2": 3.1, "asymmetry": 0.68, "isotope": "17O", "quadrupole_coupling_size_MHz": 1.92, "highest_NQR_line_MHz": 0.535}, "O9": {"Vzz_1e21_V_per_m2": 3.1, "asymmetry": 0.79, "isotope": "17O", "quadrupole_coupling_size_MHz": 1.92, "highest_NQR_line_MHz": 0.525}}}, "structure": {"cell": {"a": 7.293, "b": 7.854, "c": 8.28, "alpha": 76.13, "beta": 82.82, "gamma": 88.98}, "sites": [["La", "2i", 0.0304, 0.2545, 0.4849], ["La", "2i", 0.2498, 0.4092, 0.824], ["La", "2i", 0.2846, 0.9169, 0.7942], ["Al", "2i", 0.2242, 0.0962, 0.1879], ["Al", "2i", 0.2415, 0.5438, 0.1844], ["Al", "2i", 0.4428, 0.758, 0.4053], ["O", "2i", 0.0098, 0.03, 0.3127], ["O", "2i", 0.031, 0.5684, 0.309], ["O", "2i", 0.2319, 0.1047, 0.9759], ["O", "2i", 0.2325, 0.6382, 0.9726], ["O", "2i", 0.2462, 0.3162, 0.2002], ["O", "2i", 0.2897, 0.7077, 0.5924], ["O", "2i", 0.314, 0.2312, 0.6043], ["O", "2i", 0.3967, 0.9736, 0.2913], ["O", "2i", 0.424, 0.6164, 0.2696]], "relaxed_in": "r²SCAN", "starting_structure": "a calculated one from the Materials Project"}, "ground_state": {"method": "r²SCAN", "program": "dft", "energy_above_hull_meV_per_atom": 99, "magnetic_order": "none"}, "notes_on_the_results": {"notes": ["By Löwdin's projections, Al1's p orbital along the axis of Vzz holds 0.44 electrons, and the two across it 0.42 each on average; Al2's p orbital along the axis of Vzz holds 0.41 electrons, and the two across it 0.43 each on average; Al3's p orbital along the axis of Vzz holds 0.45 electrons, and the two across it 0.40 each on average. These counts move charge from anions to cations, so they compare only between sites with like neighbours, and to about 0.03 electron. In our tests an imbalance of under 0.2 electron followed the gradient poorly.", "Where the asymmetry is near 1, Vzz's sign and axis say little.", "The remaining notes are on the crystal's structure and ground state.", "The crystal lies 99 meV per atom above another structure of this formula, a measured one (COD 1521190) in space group R-3c."]}, "run_times": {"this_property": ["r²SCAN single point with electric field gradients (30 atoms, 96 k-points): 18 s on 16 vCPUs (AMD EPYC).", "r²SCAN single point (30 atoms, 96 k-points): 26 s on 16 vCPUs (AMD EPYC).", "Together these used 12 vCPU-minutes."]}}